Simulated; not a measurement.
{"subject": "Segregation of Ni in place of Cu to the (112)[1-10] symmetric tilt boundary of CuAl2 (θ phase)", "series": ["Guests in place of Cu at the (112)[1-10] symmetric tilt boundary of CuAl2 (θ phase), in which the guest changes", "Ni in place of Cu at the grain boundaries of CuAl2 (θ phase), in which the boundary changes"], "method": "Plane-wave PAW r²SCAN, at a cutoff of 480 eV, with no spin–orbit coupling, zero-point energy or entropy. The periodic cell has 138 sites and one guest for every 0.83 nm² of the boundary, 9.8 Å from its images. Its size is fixed, and its second boundary, whose atoms are held, is 12.1 Å away. The learned potential PET-MAD proposed forms at the boundary from 61 starts. r²SCAN relaxed 8 of those forms, mostly the likeliest to be lowest. The perfect crystal, in a cell of 96 sites, was searched likewise. Throughout, the perfect crystal included, the guest replaces one Cu atom. It may prefer another sort of site, which isn't compared here. A guest beside a vacancy wasn't tried, and a large one may lie lower there. Relaxations ran to 0.015 eV/Å, looser than the program's default, on 6 k-points with a Gaussian smearing of 0.25 eV. Each energy is a single point on 31 k-points, at a smearing of 0.15 eV, with a search for lower electronic states, extrapolated to no smearing. In those the program solves a few k-points and interpolates to the rest, which isn't its default, and the search's trials take a coarser mesh. The other cells' meshes are about as dense. The other methods are such single points on r²SCAN's lowest structures, scaled to their own volume of CuAl2: PBEsol (360 eV, lengths × 1.0011) and RPBE (360 eV, lengths × 1.0199). Neighbours are an element's atoms up to 1.25 times as far as its nearest. A Bader charge is left out where the program warned that the basins are ill-defined. A segregation energy is a form's energy less that of the guest's lowest form in the perfect crystal, so a negative one means that the boundary binds it. Whether the guest would dissolve or precipitate isn't tested.", "known_errors": "In our tests on 6 cases in conducting compounds, twice the area moved the lowest segregation energy by 0.03 eV on average (3% of the mean size, and at most 0.05 eV), and the change in the work of separation by 0.02 eV on average (2% of the mean size, and at most 0.03 eV). Harder searches on other potentials found a form over 0.05 eV lower, in the bulk or at the boundary, in 1 of 20 random cases, and on the faces in 1 of 20. The wider cells were of NiAl, RuAl and TiN, the searches were in those, ZrN and TaN, and neither had a silicide or an antisite.", "lab_check": "Too few measurements could be compared to pass or fail our segregation energies in conducting compounds. Against the only one, a loosely measured free energy in NiAl, r²SCAN bound the guest too strongly, by 438% of the measured size.", "clean_boundary": {"method": "r²SCAN", "crystal": "θ phase", "disorientation_deg": 59.03, "energy_J_m2": 0.232, "excess_volume_A": 0.06, "work_of_separation_J_m2": 2.27, "roomiest_hole_radius_A": 2.33, "roomiest_hole_radius_in_the_bulk_A": 1.85, "repeat_in_coincidence_cells": 2, "found_by": "A search of 14,672 trials on interatomic potentials, ranked by the learned PET-MAD, varied the grains' slide, the boundary's number of atoms and its repeat, at the crystal's composition. r²SCAN relaxed the lowest candidates, and this is the lowest of those that ended soundly, or the simplest that ties with it."}, "in_the_perfect_crystal": [{"form": "in place of Cu", "r²SCAN": {"site_without_the_guest": {"neighbours": "2 Cu at a mean 2.40 Å and 8 Al at a mean 2.56 Å", "Voronoi_volume_A3": 12.1}, "guest_to_neighbours_A": {"Cu": [2.42, 2.42], "Al": [2.5, 2.5, 2.5, 2.5, 2.5, 2.5, 2.5, 2.5]}, "guest_Voronoi_volume_A3": 11.5, "largest_move_of_the_host_A": 0.06, "guest_Bader_charge_e": -2.9}}], "at_the_boundary": [{"form": "in place of Cu, 1.6 Å from the plane", "such_places_per_nm2": 1.21, "r²SCAN": {"site_without_the_guest": {"neighbours": "9 Al at a mean 2.58 Å and 1 Cu at a mean 2.52 Å", "Voronoi_volume_A3": 12.7}, "guest_to_neighbours_A": {"Al": [2.4, 2.43, 2.43, 2.48, 2.48, 2.55, 2.61, 2.62, 2.71], "Cu": [2.53]}, "guest_Voronoi_volume_A3": 12.0, "largest_move_of_the_host_A": 0.15, "segregation_energy_eV": -0.29}}, {"form": "in place of Cu, 1.6 Å from the plane (the tightest site)", "such_places_per_nm2": 1.21, "r²SCAN": {"site_without_the_guest": {"neighbours": "8 Al at a mean 2.55 Å and 2 Cu at a mean 2.48 Å", "Voronoi_volume_A3": 12.3}, "guest_to_neighbours_A": {"Al": [2.4, 2.4, 2.47, 2.5, 2.52, 2.53, 2.56, 2.57], "Cu": [2.5, 2.5]}, "guest_Voronoi_volume_A3": 11.7, "largest_move_of_the_host_A": 0.17, "segregation_energy_eV": -0.21}}, {"form": "in place of Cu, 1.9 Å from the plane", "such_places_per_nm2": 1.21, "r²SCAN": {"site_without_the_guest": {"neighbours": "8 Al at a mean 2.53 Å and 1 Cu at a mean 2.46 Å", "Voronoi_volume_A3": 12.8}, "guest_to_neighbours_A": {"Al": [2.38, 2.41, 2.41, 2.44, 2.47, 2.5, 2.54, 2.56], "Cu": [2.47]}, "guest_Voronoi_volume_A3": 12.0, "largest_move_of_the_host_A": 0.1, "segregation_energy_eV": -0.2}}, {"form": "in place of Cu, 1.9 Å from the plane", "such_places_per_nm2": 1.21, "r²SCAN": {"site_without_the_guest": {"neighbours": "9 Al at a mean 2.63 Å and 2 Cu at a mean 2.62 Å", "Voronoi_volume_A3": 13.0}, "guest_to_neighbours_A": {"Al": [2.45, 2.46, 2.47, 2.52, 2.52, 2.58, 2.64, 2.71, 2.74], "Cu": [2.57, 2.73]}, "guest_Voronoi_volume_A3": 12.3, "largest_move_of_the_host_A": 0.18, "guest_Bader_charge_e": -2.74, "segregation_energy_eV": -0.15}}, {"form": "in place of Cu, 1.9 Å from the plane", "such_places_per_nm2": 1.21, "r²SCAN": {"site_without_the_guest": {"neighbours": "2 Cu at a mean 2.49 Å and 8 Al at a mean 2.56 Å", "Voronoi_volume_A3": 12.6}, "guest_to_neighbours_A": {"Al": [2.42, 2.45, 2.47, 2.48, 2.51, 2.53, 2.55, 2.61], "Cu": [2.48, 2.53]}, "guest_Voronoi_volume_A3": 11.9, "largest_move_of_the_host_A": 0.13, "segregation_energy_eV": -0.14}}, {"form": "in place of Cu, 1.6 Å from the plane", "such_places_per_nm2": 1.21, "r²SCAN": {"site_without_the_guest": {"neighbours": "8 Al at a mean 2.58 Å and 3 Cu at a mean 2.65 Å", "Voronoi_volume_A3": 12.5}, "guest_to_neighbours_A": {"Al": [2.4, 2.46, 2.47, 2.52, 2.53, 2.58, 2.58, 2.62], "Cu": [2.51, 2.51, 2.97]}, "guest_Voronoi_volume_A3": 11.9, "largest_move_of_the_host_A": 0.08, "segregation_energy_eV": -0.13}}, {"form": "in place of Cu, on the plane (the roomiest site)", "such_places_per_nm2": 1.21, "r²SCAN": {"site_without_the_guest": {"neighbours": "9 Al at a mean 2.68 Å and 2 Cu at a mean 2.70 Å", "Voronoi_volume_A3": 13.9}, "guest_to_neighbours_A": {"Al": [2.37, 2.47, 2.48, 2.56, 2.57, 2.59, 2.79, 2.85, 2.86], "Cu": [2.56, 2.97]}, "guest_Voronoi_volume_A3": 13.2, "largest_move_of_the_host_A": 0.14, "segregation_energy_eV": 0.1}}], "lowest_form": {"segregation_energy_eV": {"r²SCAN": -0.29, "PBEsol": -0.28, "RPBE": -0.27}, "agreement": "The methods agree on the sign. In r²SCAN, PBEsol and RPBE the boundary binds the guest. They span 0.02 eV, or 7% of the largest."}, "cohesion": {"method": "The cell is parted at the weakest cut that was found for the clean boundary (others may be as weak) by 13 Å of vacuum, with a dipole correction, and relaxed. The change in the work of separation is the guest's energy on the faces less that in its lowest form at the boundary (Rice and Wang's measure), so a positive one strengthens it and a negative one embrittles it. This is ideal brittle parting, with no plasticity, and it matters only as far as the guest gathers there. r²SCAN relaxed 7 of the potential's forms on the faces.", "lab_check": "Too few measurements could be compared to pass or fail our changes to cohesion in conducting compounds. r²SCAN had the right sign for 0 of 2 guests that mechanical tests find to strengthen NiAl's boundaries, or for 2 of 2 with the guest left where the cut finds it. No other compound was checked.", "doubts": ["Some of these results are doubtful; see the notes after them."], "with_the_guest_in_its_lowest_form_on_or_just_under_either_face": {"form": "in place of Cu, 1.5 Å beneath the outermost plane of a face that ends in Al, though open to the vacuum", "r²SCAN": {"site_without_the_guest": {"neighbours": "7 Al at a mean 2.51 Å and 1 Cu at a mean 2.43 Å"}, "guest_to_neighbours_A": {"Al": [2.37, 2.38, 2.4, 2.42, 2.47, 2.51, 2.56], "Cu": [2.39]}, "largest_move_of_the_host_A": 0.12, "change_in_work_function_eV": 0.01}, "at_this_coverage": {"r²SCAN": {"J_m2": 0.08, "percent_of_the_clean_work": 3.6}}}, "with_the_guest_left_where_that_cut_finds_it": "the same form", "notes_on_the_results": {"doubts": ["So its faces are metastable, and the value of a guest that disturbs them is unsure by up to about 0.7 eV."]}}, "structure": {"about": "The lowest form at the boundary, relaxed in r²SCAN, in Å, from the guest outwards. The boundary is normal to z.", "cell": [[8.487, 4.875, 0.0], [0.0, 9.75, 0.0], [0.0, 0.0, 24.134]], "atoms": "Ni 0.00 0.00 0.00; Al -1.01 1.32 -1.73; Al -2.04 -1.22 -0.47; Al 0.78 -2.29 0.22; Al 2.04 0.69 -1.23; Al 0.60 2.39 0.27; Cu -0.02 1.16 2.25; Al 2.08 -0.05 1.48; Al -0.78 -1.23 2.17; Al -2.12 1.28 0.83; Al 0.13 -1.12 -2.47; Al -0.78 -3.53 -1.79; Cu -2.09 -0.06 -3.46; Cu 2.19 -0.20 -3.50; Cu 2.07 3.44 -1.32; Cu 4.23 0.01 0.10; Al 3.53 -2.32 0.30; Cu -3.54 1.69 -1.63; Cu 0.02 -3.71 2.17; Al 2.12 -2.40 2.89; Al -3.47 -1.21 2.27; Al -2.11 -3.67 0.85; Al -0.77 3.65 2.22; Al 2.11 2.46 2.91; Al 0.76 -0.09 4.31; Al 3.62 2.45 0.27; Al -2.14 1.11 3.67; Al 0.07 1.13 -4.27; Al 0.03 3.59 -2.84; Al -4.15 -0.78 -2.22; Cu 0.13 4.82 -0.02; Cu -3.20 -3.29 -1.51; Al 4.23 -0.70 -2.23; Cu -0.01 2.36 4.31; Cu 4.23 1.17 2.28; Cu -4.24 1.20 2.26; Cu -0.01 -2.51 4.27; Al 2.84 2.23 -3.49; Al -2.73 2.45 -3.77; Al -2.78 -2.46 -3.77; Al 2.94 -2.60 -3.61; Al 2.14 4.78 1.52; Al -2.12 -1.24 4.96; Al 3.47 -0.05 4.34; Al 0.09 -3.60 -4.31; Al -2.12 -3.77 3.65; Al 1.43 -1.35 -5.64; Al -1.24 -1.30 -5.70; Cu -2.02 1.09 -5.67; Cu 2.21 1.07 -5.61; Cu 2.19 4.72 -3.49; Cu -2.09 -4.90 -3.41; Al -2.05 -6.03 -0.69; Al 2.20 5.88 -1.32; Cu 4.22 4.89 0.09; Al 0.75 4.80 4.29; Al -4.15 -0.19 -5.00; Al -0.82 1.06 6.37; Al -2.12 3.64 4.97; Cu -0.02 -1.33 6.38; Cu 4.24 2.38 4.35; Al 2.12 2.30 5.74; Al 2.11 -2.58 5.72; Al 1.44 3.51 -5.61; Al -1.22 3.59 -5.69; Cu -2.03 -3.78 -5.68; Al 0.08 1.01 -7.08; Cu -0.01 3.56 6.39; Al -3.44 -6.08 2.27; Al 3.47 4.82 4.34; Al 2.11 -0.06 7.06; Al -3.48 1.13 6.44; Al -0.80 -3.81 6.36; Cu 4.24 -1.30 6.45; Al -4.15 2.35 -6.31; Al -4.15 -2.52 -6.33; Al 0.08 -3.87 -7.10; Al -2.12 -1.49 7.75; Al -3.47 -3.75 6.43; Al -4.15 -5.05 -5.00; Al -2.80 -0.15 -7.76; Al 2.97 -0.18 -7.72; Cu 2.21 2.25 -7.71; Cu -2.04 2.29 -7.75; Cu 2.21 -2.61 -7.72; Cu -2.03 -2.59 -7.78; Cu 2.21 5.93 -5.63; Cu 4.24 3.59 6.43; Al 0.08 -1.33 -8.40; Al 0.71 2.19 8.28; Cu 0.05 -0.21 8.66; Al 0.73 -2.65 8.29; Al -2.11 3.50 7.77; Al 2.11 4.84 7.06; Al 0.10 3.54 -8.40; Al 3.53 2.37 8.45; Cu 4.24 7.27 4.35; Al -2.07 1.05 9.19; Al 2.97 4.69 -7.72; Cu -4.23 -0.07 8.56; Al 3.58 -2.47 8.55; Al -2.80 -5.02 -7.75; Cu 0.05 4.70 8.62; Al 1.40 0.98 -9.79; Al -1.26 1.00 -9.84; Al 2.21 0.49 9.83; Cu 2.20 -1.41 -9.79; Cu -2.06 -1.39 -9.88; Al -4.16 2.18 -9.15; Al -4.16 -2.70 -9.16; Al -2.16 -3.94 9.46; Al -1.25 -1.58 10.29; Cu -2.02 3.50 -9.83; Cu 2.21 3.45 -9.81; Al 1.42 -3.90 -9.80; Al -1.25 -3.86 -9.86; Cu -4.23 -4.92 8.56; Cu 1.18 -1.81 10.54; Al -1.05 3.30 10.31; Cu 1.47 2.97 10.44; Al 0.07 -1.45 -11.22; Al -4.19 -0.14 -10.53; Al 0.00 0.92 11.37; Al 2.12 5.42 9.83; Cu -4.11 1.23 10.72; Al 0.11 3.33 -11.23; Al 4.24 3.66 10.74; Cu 2.21 -0.25 -11.97; Al 0.02 -3.88 11.56; Cu -2.18 -0.19 12.05; Al -2.69 2.22 -11.78; Al 2.92 2.09 -11.78; Al -4.16 -5.06 -10.55; Al 2.82 -2.69 -11.79; Al -2.82 -2.76 -11.83; Al -4.14 -5.83 10.81; Cu 2.22 4.63 -11.98; Cu -2.07 -5.09 -12.06"}, "run_times": ["relaxations with the learned potential PET-MAD, which propose the guest's sites, 3 runs (96 to 138 atoms): 122 to 320 s each on 16 vCPUs (AMD EPYC).", "r²SCAN relaxation, 14 runs (96 to 138 atoms): 92 to 766 s each on 8 vCPUs (AMD EPYC, Intel Xeon).", "r²SCAN single point, with a search for lower electronic states, in the DFT code (96 atoms): 450 s on 8 vCPUs (AMD EPYC).", "r²SCAN single point, with a search for lower electronic states, in the DFT code, 3 runs (96 to 138 atoms): 21 to 35 s each on one H100.", "PBEsol stresses of the perfect crystal, for its lattice, in the DFT code (6 atoms): 51 s on 16 vCPUs (AMD EPYC).", "PBEsol single point, with a search for lower electronic states, in the DFT code, 2 runs (96 atoms): 150 to 183 s each on 8 vCPUs (AMD EPYC).", "RPBE stresses of the perfect crystal, for its lattice, in the DFT code (6 atoms): 49 s on 16 vCPUs (AMD EPYC).", "RPBE single point, with a search for lower electronic states, in the DFT code, 2 runs (96 atoms): 180 to 182 s each on 8 vCPUs (AMD EPYC).", "r²SCAN relaxation, in which at least one calculation stopped for want of memory: 342 s on 8 vCPUs (AMD EPYC).", "r²SCAN relaxation, 4 runs (138 atoms): 321 to 661 s each on 16 vCPUs (AMD EPYC, Intel Xeon).", "r²SCAN single point, with a search for lower electronic states, in the DFT code, 9 runs (138 atoms): 342 to 1,318 s each on 16 vCPUs (AMD EPYC, Intel Xeon).", "PBEsol single point, with a search for lower electronic states, in the DFT code, 3 runs (138 atoms): 269 to 436 s each on 16 vCPUs (AMD EPYC, Intel Xeon).", "RPBE single point, with a search for lower electronic states, in the DFT code, 3 runs (138 atoms): 127 to 566 s each on 16 vCPUs (AMD EPYC, Intel Xeon, Intel Xeon Platinum 8375C).", "r²SCAN relaxation, 4 runs (138 atoms): 16 to 20 s each on one H100.", "PBEsol single point, with a search for lower electronic states, in the DFT code (138 atoms): 20 s on one H100.", "RPBE single point, with a search for lower electronic states, in the DFT code (138 atoms): 27 s on one H100."]}